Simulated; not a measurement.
{"formula": "Sr2ScTaO6", "space_group": "C2/m", "property": "lattice thermal conductivity", "of": {"temperature_K": 300}, "method": {"name": "harmonic phonons by finite displacements in r²SCAN", "program": "Our DFT code for the forces and phonopy 4.13 for the interpolation, with our own scripts for the force constants and sums", "known_error": "In our tests of r²SCAN, 11 of 136 crystals with a measured structure had an imaginary mode, and in 7 crystals whose lowest mode was at 20i to 73i cm⁻¹, VASP's lay within 9 cm⁻¹ of it."}, "notes": ["Wavevectors q are in the reciprocal axes of the conventional cell.", "The values leave out spin–orbit coupling.", "The remaining notes are on the crystal's structure and ground state.", "In a wide-gap oxide of Ti, V, Nb, Ta, Mo or W, the gap in r²SCAN is typically 0 to 15% below the measured edge of absorption, by our tests."], "caution": "Some of these results are doubtful; see the notes after them.", "structure": {"cell": {"a": 9.852, "b": 5.699, "c": 5.729, "beta": 125.45}, "sites": [["Sr", "4i", 0.2498, 0, 0.744], ["Sc", "2a", 0, 0, 0], ["Ta", "2d", 0, 0.5, 0.5], ["O", "4i", 0.257, 0, 0.1916], ["O", "8j", 0.035, 0.2557, 0.2923]], "relaxed_in": "r²SCAN", "starting_structure": "a calculated one from the Alexandria database"}, "values": {"conductivity_W_per_m_K": null}, "ground_state": {"method": "r²SCAN", "program": "our DFT code", "energy_above_hull_meV_per_atom": 0, "magnetic_order": "none"}, "notes_on_the_results": {"notes": ["No conductivity was calculated, since the Boltzmann equation needs every phonon to be real.", "There are imaginary modes at 1 of the 6 wavevectors that were calculated. The lowest calculated mode is 53i cm⁻¹ at the zone-boundary point q = (1, 0, 0). It has 60% of its kinetic energy on O and 40% on Sr. O moves furthest. So the crystal would distort at 0 K, unless zero-point motion prevents it. Heat can make such a structure stable, which harmonic phonons can't show."]}, "run_times": {"this_property": ["Our DFT code, r²SCAN single point, 85 runs: from 6 s (10 atoms, 4×4×4 k-mesh) to 26 s (20 atoms, 32 k-points) on 4 vCPUs (AMD EPYC), summing to 22 min.", "Our DFT code, r²SCAN DFPT permittivity and Born charges with their ground state (10 atoms, 4×4×4 k-mesh, further k-points of its own for the field's response): 9 s on 16 vCPUs (AMD EPYC).", "phonopy, phonon spectrum and thermal properties from given force constants (10 atoms): 5 s on 4 vCPUs (AMD EPYC).", "phonopy, phonon density of states from given force constants (10 atoms): 3 s on 4 vCPUs (AMD EPYC).", "Together these used 92 vCPU-minutes."]}}